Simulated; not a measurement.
{"material": "amorphous Hf₀.₈Ti₀.₂O₂ on monolayer MoS₂", "family": "amorphous insulators on monolayer channels", "design": {"channel": "MoS2", "host": "Hf", "guest": "Ti", "share": 0.2, "nitrogen": 0}, "what": "one periodic stack of amorphous Hf₀.₈Ti₀.₂O₂ and monolayer MoS₂, with two interfaces", "formula": "Hf28Mo12Ti7H8O74S24", "method": "A stack is periodic, with one perfect trigonal prismatic sheet of 12 formula units between the two faces of a film of the insulator. The film was melted and quenched alone by the learned potential PET-MAD, with every mass set to 25 u, and four hydrogens on each face, which extra anions balance (two H₂O in an oxide). Restraints kept it within 21 Å, the anions apart, and each hydrogen on an anion near its face. That potential, with D3's dispersion, laid the sheet on the film and set the stack's height. Then r²SCAN+rVV10 relaxed its atoms for up to about eight steps at Γ, and r²SCAN at one other k-point lined up the sheet and the film's middle by the potentials at their atoms. The insulator's edges are medians over 6 cells of the glass alone, which PET-MAD quenched and r²SCAN relaxed. They are from PBE0 with 1/ε∞ of exact exchange, in one snapshot of PET-MAD's zero-point and 300 K vibrations. The sheet is cut from the 2H crystal, as r²SCAN+rVV10 relaxes that. Its edges are the free sheet's in HSE06, each moved as spin–orbit coupling moves r²SCAN's. The code is our DFT code, but for the crystal, the spin–orbit shifts and the glass's ε∞, which are VASP's.", "check_against_measurements": {"summary": "This method failed its check, against 20 barriers for holes by photoemission on MoS₂ and WS₂ of one or more layers. A change of insulator was 1.31 eV off (root mean square), where 0.5 was allowed and predicting no change gives 1.28. The values were 1.0 eV off, and the worst, one each of TiO₂ and ZnO, 2.5 eV. Three changes of channel on silica were 0.95 eV off, against 0.57. Six conduction edges by internal photoemission were from 0.4 eV too low to 1.4 eV too high. These figures are from before hydrogen was tethered to the anions in the melt. The channel's gap, which the barrier for electrons subtracts, is unchecked, as are the density, the permittivity and the bonds.", "properties": {}}, "caveats": ["The barriers rest on the dipoles of the film's faces, which the potential and the assumed amount of hydrogen set, and the standard errors leave that out. The potential feels no long-range field, and nothing keeps a film unpolarised. So a stack's barriers are for the film's middle, between faces whose own can differ by 2 eV. An insulator that is grown on a sheet may meet it quite differently, and its screening of the sheet's gap isn't included.", "A stack has a gap if r²SCAN gives it over 0.3 eV at its one k-point. The others are averaged in, and the mean is unsound if they are the majority.", "By our own rule, a cell is partly crystallised if its cations' strongest Bragg peak is over half a perfect crystal's. Glassy ones have 0.15 to 0.4 of it, and some lie between.", "The hybrid's gaps of these glasses can miss those of real films by about 2 eV either way. Silica's is 9.9 eV against a measured 8.9 (Afanas'ev and Stesmans, 2000).", "The quick quench leaves defects in some films, such as molecules of water, or silicon with under four anions."], "against_photoemission": "This very pair wasn't compared. In the check's HfO₂ on multilayer MoS₂, the barrier for holes is 0.19 eV above the median of 2 series of measurements (whose values span 0.2 eV). This design may miss by another amount.", "this_stack": {"electron_barrier_ev": 2.217, "hole_barrier_ev": 1.288, "r2scan_gap_at_one_k_point_ev": 2.143}, "mean_of_all_stacks": {"electron_barrier_ev": 1.716, "hole_barrier_ev": 1.788, "percent_with_a_gap": 100.0}, "partly_crystallised": false, "strongest_bragg_peak_of_the_cations": 0.216, "closest_pair_across_without_hydrogen": {"atoms": "S–O", "angstrom": 3.27}, "hydrogens_on_no_anion": 0, "quench_ps": 14.4, "structure_from_learned_potential": {"lattice_angstrom": [[11.0, 0.0, 0.0], [-5.5, 9.526, 0.0], [0.0, 0.0, 26.321]], "sites_fractional": [["Mo", 0.1688, 0.6632, 0.0539], ["S", 0.8362, 0.3307, 0.9947], ["S", 0.8362, 0.3309, 0.1129], ["Mo", 0.3338, 0.9951, 0.0538], ["S", 0.0024, 0.6637, 0.9949], ["S", 0.0021, 0.6637, 0.1129], ["Mo", 0.1688, 0.1636, 0.0538], ["S", 0.8353, 0.8299, 0.995], ["S", 0.8356, 0.8305, 0.113], ["Mo", 0.3353, 0.4969, 0.054], ["S", 0.002, 0.1635, 0.9948], ["S", 0.0022, 0.1639, 0.1129], ["Mo", 0.5025, 0.8301, 0.054], ["S", 0.1691, 0.4971, 0.9949], ["S", 0.1685, 0.4968, 0.113], ["Mo", 0.5022, 0.3316, 0.0538], ["S", 0.1682, 0.9967, 0.9948], ["S", 0.1683, 0.9971, 0.1129], ["Mo", 0.6689, 0.6635, 0.054], ["S", 0.335, 0.3306, 0.9948], ["S", 0.3352, 0.3304, 0.1129], ["Mo", 0.8354, 0.9966, 0.0539], ["S", 0.5023, 0.6635, 0.995], ["S", 0.5021, 0.6636, 0.1131], ["Mo", 0.6713, 0.1636, 0.0538], ["S", 0.3356, 0.8294, 0.9949], ["S", 0.3353, 0.8299, 0.113], ["Mo", 0.8354, 0.4965, 0.0538], ["S", 0.5027, 0.1628, 0.9959], ["S", 0.5027, 0.1637, 0.1115], ["Mo", 0.0019, 0.8301, 0.0539], ["S", 0.6693, 0.4976, 0.9948], ["S", 0.6691, 0.4972, 0.1129], ["Mo", 0.0022, 0.3304, 0.0538], ["S", 0.6691, 0.9962, 0.9949], ["S", 0.6693, 0.9969, 0.1129], ["O", 0.0327, 0.7407, 0.5113], ["Hf", 0.9401, 0.0594, 0.5195], ["Hf", 0.959, 0.687, 0.6964], ["O", 0.2821, 0.3293, 0.604], ["O", 0.497, 0.987, 0.6225], ["Ti", 0.6736, 0.7573, 0.5214], ["O", 0.3412, 0.0239, 0.4352], ["O", 0.0331, 0.5703, 0.6571], ["Hf", 0.1719, 0.0089, 0.7371], ["O", 0.4646, 0.522, 0.6792], ["O", 0.6965, 0.2504, 0.3207], ["O", 0.7387, 0.9148, 0.4826], ["O", 0.1422, 0.7802, 0.7421], ["Hf", 0.8691, 0.2983, 0.5523], ["Ti", 0.1106, 0.3179, 0.765], ["O", 0.3109, 0.6, 0.5897], ["Hf", 0.6221, 0.4732, 0.7124], ["O", 0.0671, 0.0912, 0.5842], ["O", 0.2958, 0.7301, 0.4958], ["O", 0.5661, 0.7233, 0.2814], ["O", 0.9759, 0.0676, 0.4357], ["O", 0.8301, 0.5913, 0.5797], ["Hf", 0.0908, 0.1797, 0.6545], ["O", 0.6136, 0.334, 0.4219], ["O", 0.5435, 0.3214, 0.6588], ["Hf", 0.7951, 0.8619, 0.7231], ["O", 0.2794, 0.0711, 0.7997], ["O", 0.2589, 0.0251, 0.5806], ["Hf", 0.526, 0.1809, 0.4823], ["O", 0.5916, 0.1171, 0.8032], ["O", 0.7352, 0.1446, 0.691], ["O", 0.5991, 0.5836, 0.3879], ["O", 0.884, 0.0125, 0.6691], ["Ti", 0.8567, 0.5768, 0.5118], ["O", 0.7654, 0.6722, 0.6893], ["Ti", 0.4104, 0.5131, 0.6105], ["Hf", 0.8167, 0.6533, 0.4004], ["Hf", 0.1084, 0.3026, 0.4279], ["O", 0.8345, 0.8055, 0.3586], ["O", 0.8802, 0.2005, 0.4898], ["Hf", 0.7527, 0.1343, 0.7651], ["Hf", 0.1406, 0.0082, 0.4292], ["O", 0.4454, 0.2978, 0.3331], ["O", 0.6103, 0.8254, 0.6891], ["O", 0.4917, 0.2674, 0.8853], ["O", 0.4949, 0.012, 0.5203], ["O", 0.7676, 0.3184, 0.6165], ["O", 0.1184, 0.0139, 0.5034], ["Hf", 0.1116, 0.6722, 0.4525], ["O", 0.3206, 0.7062, 0.6891], ["Hf", 0.6821, 0.9808, 0.6333], ["Ti", 0.4255, 0.9355, 0.397], ["O", 0.2027, 0.7632, 0.5869], ["Hf", 0.4461, 0.3662, 0.4019], ["O", 0.3978, 0.2678, 0.4785], ["O", 0.2704, 0.7565, 0.4006], ["O", 0.2806, 0.4819, 0.7653], ["O", 0.2396, 0.125, 0.6706], ["Hf", 0.4071, 0.8354, 0.5586], ["Hf", 0.4747, 0.203, 0.8169], ["O", 0.0367, 0.8358, 0.6465], ["Hf", 0.3659, 0.6417, 0.4411], ["O", 0.7738, 0.9737, 0.7786], ["O", 0.8648, 0.8576, 0.5524], ["O", 0.0114, 0.5081, 0.5372], ["O", 0.5872, 0.8235, 0.5774], ["Hf", 0.9094, 0.3609, 0.6765], ["O", 0.5418, 0.3693, 0.7749], ["O", 0.6152, 0.6569, 0.7659], ["O", 0.7193, 0.355, 0.5214], ["Hf", 0.6449, 0.7771, 0.3488], ["O", 0.0416, 0.801, 0.4138], ["O", 0.3233, 0.454, 0.414], ["O", 0.0864, 0.3388, 0.6915], ["Hf", 0.7753, 0.0591, 0.4214], ["O", 0.4756, 0.2348, 0.5656], ["Hf", 0.5043, 0.1776, 0.3007], ["Hf", 0.0546, 0.8679, 0.5723], ["O", 0.2263, 0.1988, 0.3983], ["O", 0.9678, 0.8551, 0.7457], ["O", 0.0829, 0.2694, 0.8313], ["O", 0.5007, 0.6547, 0.494], ["O", 0.1395, 0.5031, 0.441], ["O", 0.753, 0.6476, 0.4818], ["O", 0.4176, 0.9905, 0.3353], ["Hf", 0.6525, 0.4058, 0.5907], ["Ti", 0.1265, 0.5727, 0.5948], ["Ti", 0.3198, 0.8348, 0.728], ["O", 0.4635, 0.1586, 0.2296], ["Hf", 0.4342, 0.6425, 0.7295], ["Hf", 0.2673, 0.2039, 0.5414], ["O", 0.429, 0.8046, 0.7783], ["O", 0.7434, 0.9864, 0.3535], ["O", 0.5182, 0.8104, 0.4017], ["Hf", 0.4043, 0.1094, 0.6349], ["O", 0.1055, 0.2938, 0.3394], ["O", 0.9284, 0.3171, 0.76], ["O", 0.1437, 0.2637, 0.5022], ["O", 0.1041, 0.1533, 0.7397], ["O", 0.3655, 0.0099, 0.7072], ["O", 0.6104, 0.0963, 0.4265], ["O", 0.907, 0.2645, 0.3969], ["O", 0.8992, 0.5283, 0.4453], ["O", 0.8182, 0.0966, 0.578], ["O", 0.0176, 0.3558, 0.6078], ["O", 0.8347, 0.5299, 0.3517], ["O", 0.5605, 0.534, 0.5778], ["Hf", 0.7826, 0.3513, 0.3834], ["O", 0.8077, 0.4688, 0.7109], ["H", 0.5488, 0.7636, 0.2521], ["H", 0.0094, 0.2354, 0.3285], ["H", 0.4713, 0.1621, 0.1933], ["H", 0.1574, 0.2466, 0.3313], ["H", 0.6098, 0.6364, 0.8016], ["H", 0.5003, 0.251, 0.9206], ["H", 0.4966, 0.8785, 0.7999], ["H", 0.0694, 0.2125, 0.8606]]}, "structure_after_r2scan": {"lattice_angstrom": [[11.0, 0.0, 0.0], [-5.5, 9.526, 0.0], [0.0, 0.0, 26.321]], "sites_fractional": [["Mo", 0.1735, 0.6104, 0.0537], ["S", 0.8406, 0.2775, 0.9943], ["S", 0.8403, 0.277, 0.1131], ["Mo", 0.3393, 0.943, 0.0536], ["S", 0.0067, 0.6104, 0.9945], ["S", 0.0069, 0.6104, 0.1131], ["Mo", 0.1737, 0.1105, 0.0538], ["S", 0.8401, 0.7771, 0.9945], ["S", 0.8403, 0.7773, 0.1132], ["Mo", 0.3401, 0.4438, 0.0538], ["S", 0.007, 0.1105, 0.9944], ["S", 0.0069, 0.1105, 0.1131], ["Mo", 0.5069, 0.7774, 0.0537], ["S", 0.1736, 0.4438, 0.9944], ["S", 0.1734, 0.4437, 0.1131], ["Mo", 0.5068, 0.2778, 0.0537], ["S", 0.1732, 0.9437, 0.9943], ["S", 0.1735, 0.9437, 0.1131], ["Mo", 0.6736, 0.6107, 0.0539], ["S", 0.3396, 0.2774, 0.9945], ["S", 0.3402, 0.2773, 0.1132], ["Mo", 0.8402, 0.9437, 0.0537], ["S", 0.5069, 0.6105, 0.9945], ["S", 0.5069, 0.6108, 0.1132], ["Mo", 0.6745, 0.1105, 0.0536], ["S", 0.3399, 0.7767, 0.9943], ["S", 0.34, 0.777, 0.1131], ["Mo", 0.8401, 0.4437, 0.0539], ["S", 0.5069, 0.11, 0.9946], ["S", 0.5071, 0.1102, 0.1123], ["Mo", 0.0068, 0.7772, 0.0538], ["S", 0.6742, 0.4448, 0.9946], ["S", 0.6733, 0.4438, 0.1132], ["Mo", 0.0069, 0.2772, 0.0537], ["S", 0.6738, 0.9437, 0.9943], ["S", 0.6737, 0.9439, 0.1131], ["O", 0.0198, 0.7571, 0.5116], ["Hf", 0.9404, 0.0814, 0.5203], ["Hf", 0.9574, 0.7032, 0.6972], ["O", 0.2757, 0.334, 0.6068], ["O", 0.5026, 0.0019, 0.6207], ["Ti", 0.6776, 0.7855, 0.5227], ["O", 0.3403, 0.0464, 0.4338], ["O", 0.0351, 0.5919, 0.6561], ["Hf", 0.1774, 0.0242, 0.7405], ["O", 0.4629, 0.5344, 0.6798], ["O", 0.6901, 0.269, 0.3211], ["O", 0.7414, 0.9406, 0.4828], ["O", 0.1424, 0.7992, 0.7436], ["Hf", 0.8703, 0.3209, 0.5516], ["Ti", 0.1102, 0.3417, 0.7576], ["O", 0.3104, 0.6132, 0.59], ["Hf", 0.6194, 0.4852, 0.7127], ["O", 0.0652, 0.0986, 0.5847], ["O", 0.2763, 0.7436, 0.4967], ["O", 0.551, 0.7344, 0.282], ["O", 0.9758, 0.0887, 0.4357], ["O", 0.815, 0.6015, 0.5801], ["Hf", 0.0917, 0.1818, 0.6551], ["O", 0.607, 0.3507, 0.4229], ["O", 0.5367, 0.3296, 0.6592], ["Hf", 0.7909, 0.8739, 0.724], ["O", 0.2943, 0.0827, 0.8011], ["O", 0.2579, 0.0403, 0.581], ["Hf", 0.5221, 0.1933, 0.4827], ["O", 0.618, 0.1502, 0.8036], ["O", 0.7561, 0.1668, 0.6952], ["O", 0.5903, 0.5999, 0.3886], ["O", 0.8858, 0.0238, 0.6698], ["Ti", 0.8449, 0.5927, 0.5127], ["O", 0.7625, 0.6865, 0.6913], ["Ti", 0.4021, 0.5198, 0.6118], ["Hf", 0.8074, 0.6697, 0.4011], ["Hf", 0.1064, 0.3257, 0.4322], ["O", 0.8247, 0.8198, 0.3583], ["O", 0.8901, 0.2288, 0.4884], ["Hf", 0.7876, 0.1691, 0.7718], ["Hf", 0.1365, 0.03, 0.4282], ["O", 0.4398, 0.3157, 0.3344], ["O", 0.608, 0.8393, 0.689], ["O", 0.5047, 0.2763, 0.8877], ["O", 0.4933, 0.0183, 0.5168], ["O", 0.7607, 0.3268, 0.6158], ["O", 0.1196, 0.0325, 0.5024], ["Hf", 0.102, 0.6907, 0.4529], ["O", 0.3185, 0.7211, 0.6918], ["Hf", 0.6881, 0.0028, 0.6356], ["Ti", 0.4227, 0.9559, 0.396], ["O", 0.2143, 0.7858, 0.5866], ["Hf", 0.4414, 0.3841, 0.4043], ["O", 0.3944, 0.2818, 0.4795], ["O", 0.2655, 0.7792, 0.402], ["O", 0.2786, 0.4975, 0.7673], ["O", 0.235, 0.124, 0.6717], ["Hf", 0.4171, 0.8414, 0.555], ["Hf", 0.4891, 0.2197, 0.8178], ["O", 0.0267, 0.8417, 0.6442], ["Hf", 0.3585, 0.6658, 0.4432], ["O", 0.762, 0.9812, 0.7784], ["O", 0.8633, 0.8761, 0.5513], ["O", 0.0052, 0.5316, 0.537], ["O", 0.6053, 0.8455, 0.5811], ["Hf", 0.9098, 0.3796, 0.6744], ["O", 0.5473, 0.3853, 0.7763], ["O", 0.6126, 0.6705, 0.7669], ["O", 0.7154, 0.37, 0.5208], ["Hf", 0.6359, 0.7921, 0.3485], ["O", 0.0336, 0.8214, 0.4145], ["O", 0.3267, 0.4739, 0.4284], ["O", 0.0909, 0.3482, 0.6875], ["Hf", 0.7776, 0.0807, 0.4196], ["O", 0.4745, 0.2405, 0.5643], ["Hf", 0.4997, 0.1984, 0.3008], ["Hf", 0.0553, 0.8875, 0.5719], ["O", 0.2227, 0.2244, 0.3991], ["O", 0.9704, 0.8765, 0.7452], ["O", 0.9769, 0.229, 0.8158], ["O", 0.4894, 0.7138, 0.5024], ["O", 0.1324, 0.5238, 0.4392], ["O", 0.7394, 0.6643, 0.4822], ["O", 0.4131, 0.0101, 0.3342], ["Hf", 0.6441, 0.4127, 0.5912], ["Ti", 0.1273, 0.5964, 0.5941], ["Ti", 0.3217, 0.8498, 0.7322], ["O", 0.4669, 0.1917, 0.2282], ["Hf", 0.4361, 0.659, 0.7295], ["Hf", 0.2678, 0.2179, 0.5424], ["O", 0.4341, 0.8163, 0.7808], ["O", 0.7354, 0.0013, 0.3532], ["O", 0.5096, 0.8243, 0.4009], ["Hf", 0.4042, 0.116, 0.635], ["O", 0.1351, 0.3638, 0.3444], ["O", 0.9493, 0.3711, 0.7529], ["O", 0.1409, 0.279, 0.5058], ["O", 0.1173, 0.1765, 0.7427], ["O", 0.3714, 0.0219, 0.7078], ["O", 0.6121, 0.1176, 0.4256], ["O", 0.9047, 0.2837, 0.395], ["O", 0.8887, 0.546, 0.4458], ["O", 0.8242, 0.1195, 0.578], ["O", 0.0187, 0.3823, 0.6061], ["O", 0.8263, 0.5465, 0.3525], ["O", 0.5421, 0.5327, 0.5752], ["Hf", 0.7755, 0.3679, 0.3842], ["O", 0.8039, 0.4842, 0.7068], ["H", 0.5501, 0.6828, 0.2526], ["H", 0.0408, 0.324, 0.3309], ["H", 0.4926, 0.1645, 0.1971], ["H", 0.1744, 0.3073, 0.3324], ["H", 0.6076, 0.6533, 0.803], ["H", 0.5132, 0.2449, 0.9208], ["H", 0.523, 0.8907, 0.7939], ["H", 0.983, 0.1488, 0.827]]}, "definitions": "The barrier for holes is the channel's valence edge less the insulator's, and that for electrons is the insulator's conduction edge less the channel's. By our own rule, the glass's valence edge passes over one filled level for every 20 anions, which in oxides usually puts it 0.2 to 0.7 eV under the highest, and with nitrogen can put it further. Its conduction edge passes over up to as many empty levels that are spread over fewer than ten atoms.", "run_times": ["r²SCAN and HSE06 on the channel in our DFT code, 2 runs (3 to 12 atoms): 8 to 30 s each on 16 vCPUs (AMD EPYC, Intel Xeon).", "melt, quench and vibrations of the glass with PET-MAD, 6 runs (105 atoms): 1,038 to 2,885 s each on 4 vCPUs (AMD EPYC, Intel Xeon).", "r²SCAN relaxation of the glass in our DFT code, 6 runs (105 atoms): 262 to 854 s each on 16 vCPUs (AMD EPYC, Intel Xeon).", "levels of the glass in our DFT code, once with HSE06 and twice with dielectric-dependent PBE0, 6 runs (105 atoms): 416 to 771 s each on 16 vCPUs (AMD EPYC, Intel Xeon).", "melt and quench of the film with PET-MAD, 16 runs (117 atoms): 1,261 to 2,644 s each on 4 vCPUs (AMD EPYC).", "relaxation of the sheet on the film with PET-MAD and D3, 16 runs (153 atoms): 411 to 846 s each on 4 vCPUs (AMD EPYC).", "r²SCAN+rVV10 relaxation of the stack in our DFT code, 16 runs (153 atoms): 72 to 217 s each on 16 vCPUs (AMD EPYC, Intel Xeon)."]}